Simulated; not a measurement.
{"formula": "Rb3YNp2Se6", "space_group": "C2/m", "property": "relaxed structure and formation energy", "method": {"name": "r²SCAN+rVV10", "program": "dft", "known_error": "On compounds of Pa to Cm in our tests, with or without rVV10, it missed over 50 measured formation enthalpies by 0.07 to 0.08 eV per atom and 147 volumes by 2.2% on average."}, "notes": ["A learned potential took the relaxation's first steps, and DFT finished it. No distortion of lower symmetry was looked for, except any that an order of spins or orbitals brings, so the crystal may be unstable against one.", "The hull is built from a list of measured and predicted phases of these elements, in the same method. Most of those were relaxed by a learned potential and then loosely by DFT, which in a few left the potential's cell as it was.", "In our tests the cohesive energies of 22 transition metals missed by 0.4 eV per atom on average, and a compound carries its elements' errors in proportion.", "In our tests the cohesive energies of Th to Cm missed by up to 1 eV per atom.", "A label such as Rb1 counts that element's sites, in the structure's order.", "The formation energy is relative to bcc Rb, hcp Y (ferromagnetic in r²SCAN+rVV10, unlike the real metal; the moments lower that metal by about 40 meV per Y atom), α-Np and trigonal Se.", "Our list of phases has no other structure of this formula, so none was compared.", "A partly filled 5f shell has several states in r²SCAN, and a calculation can end in one that is up to 0.1 eV per atom above the lowest, with another gap and another ranking of the magnetic orders.", "The moments on neptunium are the spins alone, without the orbital moment, which opposes the spin and is usually as large or larger. The real moments on neptunium, and their order, may be quite different, or they may vanish.", "Neptunium has no stable isotope, so this crystal is radioactive.", "r²SCAN+rVV10 can choose the wrong magnetic order, or give one to a crystal that really has none."], "values": {"formation_energy_eV_per_atom": -1.876, "energy_above_hull_meV_per_atom": 1, "cohesive_energy_eV_per_atom": 4.62, "band_gap_eV": 0.84, "gap_is_direct": false, "least_direct_gap_eV": 0.97, "density_g_per_cm3": 5.69, "volume_Å3_per_atom": 31.43, "magnetic_order": "ferromagnetic", "kind_of_order_is_decided_in_this_method": true, "net_moment_μB_per_formula_unit": 8.0, "dimensions_of_bonding": 3, "is_polar": false, "nearest_neighbours_Å": {"Y–Se": 2.89, "Np–Se": 2.95, "Rb–Se": 3.41}, "neighbours": {"Rb1": "6 Se (4 at 3.41 and 2 at 3.46 Å) [RbSe₆ octahedron, angles 76 to 104°]", "Rb2": "6 Se (4 at 3.41 and 2 at 3.45 Å) [RbSe₆ octahedron, angles 76 to 103°]", "Y": "6 Se (4 at 2.89 and 2 at 2.90 Å) [YSe₆ octahedron, angles 87 to 93°]", "Np": "6 Se (2 at 2.95 and 4 at 2.96 Å) [NpSe₆ octahedron, angles 84 to 94°]", "Se1": "1 Y at 2.90 Å, 2 Np at 2.95 Å and 3 Rb (2 at 3.41 and 1 at 3.46 Å)", "Se2": "1 Y at 2.89 Å, 2 Np at 2.96 Å and 3 Rb (2 at 3.41 and 1 at 3.45 Å)"}, "lowest_mixture_of_other_formulas": [{"formula": "RbNpSe2", "space_group": "R-3m", "share_of_atoms": 0.667, "formation_energy_eV_per_atom": -1.794, "structure_is_from": "Alexandria"}, {"formula": "RbYSe2", "space_group": "R-3m", "share_of_atoms": 0.333, "formation_energy_eV_per_atom": -2.043, "structure_is_by_analogy": true}], "energy_above_that_mixture_meV_per_atom": 1}, "structure": {"cell": {"a": 7.421, "b": 12.868, "c": 8.282, "beta": 107.5}, "sites": [["Rb", "2a", 0, 0, 0], ["Rb", "4g", 0, 0.3321, 0], ["Y", "2d", 0, 0.5, 0.5], ["Np", "4h", 0, 0.1662, 0.5], ["Se", "4i", 0.2398, 0, 0.7009], ["Se", "8j", 0.2301, 0.3367, 0.7002]], "relaxed_in": "r²SCAN+rVV10", "before_relaxation": {"source": "a calculated one from the Alexandria database", "space_group": "C2/m", "cell": {"a": 7.426, "b": 12.863, "c": 8.369, "beta": 107.2}, "sites": [["Rb", "2a", 0, 0, 0], ["Rb", "4g", 0, 0.3334, 0], ["Y", "2d", 0, 0.5, 0.5], ["Np", "4h", 0, 0.1667, 0.5], ["Se", "4i", 0.234, 0, 0.6962], ["Se", "8j", 0.2311, 0.3343, 0.6962]]}}, "notes_on_the_results": {"notes": ["Through its 6 Se, Y shares edges with 6 Np. Through its 6 Se, Np shares edges with 3 Y and 3 Np. That count leaves out Rb.", "The band gap is indirect, from Γ to the zone-boundary point k = (0, 1, 0). Both edges of the gap belong to the majority spin. The least direct gap within one spin lies at the zone-boundary point k = (0, 1, 0). r²SCAN puts the filled 5f levels of neptunium too high and the empty ones too low, so the real gap may be much wider than r²SCAN's. Here k is in the reciprocal axes of the conventional cell.", "Its bands and formation energy have no values with spin–orbit coupling, since the further runs for that didn't find the crystal's gap again, even without the coupling. In r²SCAN+rVV10 their gaps are 0.20 eV with it and 0.38 eV without it, on their own k-mesh."]}, "run_times": {"relaxation_and_ground_state": ["The learned potential PET-OMat, first guess at the structure, which DFT may not use (12 atoms): 9 s on 4 vCPUs (AMD EPYC).", "r²SCAN+rVV10 single point (12 atoms, 3×3×3 k-mesh, spin-polarised): 3.5 min on 4 vCPUs (Intel Xeon).", "r²SCAN+rVV10 single point, 18 runs (spin-polarised): from 37 s (12 atoms, 4×4×4 k-mesh, light settings) to 5.3 min (12 atoms, 128 k-points) on 16 vCPUs, summing to 39 min.", "r²SCAN+rVV10 single point, 2 runs (48 atoms, 48 k-points, spin-polarised): 80 min to 2.8 h each on 32 vCPUs (Intel Xeon).", "r²SCAN+rVV10 relaxation, 3 runs (spin-polarised): from 2.5 min (24 atoms, 30 k-points, 2 steps) to 5.3 min (24 atoms, 12 k-points, 5 steps) on 16 vCPUs, summing to 12 min.", "r²SCAN+rVV10 relaxation, 3 runs (spin-polarised): from 15 min (24 atoms, 18 k-points, 4 steps) to 98 min (48 atoms, 8 k-points, 5 steps) on 32 vCPUs (Intel Xeon), summing to 2.6 h.", "r²SCAN+rVV10 relaxation, with its SCF unconverged, 3 runs (spin-polarised): from 7.2 min (24 atoms, 18 k-points, 2 steps) to 21 min (48 atoms, 8 k-points) on 16 vCPUs (Intel Xeon), summing to 39 min.", "r²SCAN+rVV10 single point, with its SCF unconverged, 2 runs (48 atoms, 48 k-points, spin-polarised): 46 min to 1.7 h each on 16 vCPUs (Intel Xeon).", "r²SCAN+rVV10 single point with band energies, 3 runs (12 atoms, spin-polarised): from 76 s (40 k-points, bands at 14 k-points) to 4.2 min (192 k-points, bands at 110 k-points) on 16 vCPUs (Intel Xeon), summing to 9.2 min.", "r²SCAN+rVV10+SOC single point with band energies, 2 runs (12 atoms, 40 k-points): 6.0 min (bands at 14 k-points) and 18 min (with a search for the band edges over many further k-points) on 16 vCPUs (Intel Xeon).", "Together these used 288 vCPU-hours."]}}